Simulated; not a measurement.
{"molecule": "InCl2(NEt2)", "what": "The cross section and rate for the ionisation of dichloro(diethylamido)indium by electrons, with its polarisability, in the gas", "formula": "C4H10Cl2InN", "ligands": {"NEt2": "diethylamido"}, "about": "Each species is calculated as one molecule in vacuum, in its lowest form found. Molecules are chosen to fill series, and some have never been made.", "series": ["The ions of MCl2(NEt2), in the gas", "The ions of In(NEt2)X2, in the gas", "The ions of InCl2X, in the gas"], "method": {"structure": "The lowest form found of the neutral, a singlet, from starts that the learned potential OrbMol-v2 proposed. It was relaxed in ωB97X-D3(BJ), in PySCF.", "cross_section": "The binary-encounter-Bethe (BEB) model of Kim and Rudd (Phys. Rev. A 50, 3954), a formula with no fitted constant, on the binding and kinetic energies of Hartree–Fock orbitals from PySCF 2.15.1. Those are in def2-TZVP. The level with the largest share (99%) of the orbital that ωB97X-D3(BJ)'s ion lacks is moved to ωB97M-V's vertical ionisation energy, as is any that lies above that, and the others keep Hartree–Fock's energies, which are often too deep. The rates depend strongly on those levels, so they're rougher than the peak. It's the total over all the ions that a collision gives, but leaves out excitation followed by autoionisation. Orbitals of like energies are listed together. Atoms beyond Ne have that basis uncontracted, and SBKJC core potentials, after Huo and Kim (Chem. Phys. Lett. 319, 576). Ionisation from those cores is left out.", "on_G₀W₀'s_levels": "The same sum, on ωB97X-D3(BJ)'s orbitals in that basis, with their binding energies from PySCF's G₀W₀ (density-fitted, by analytic continuation), and with no level moved. Each estimates a band of the photoelectron spectrum, without spin–orbit coupling, though beyond about 20 eV a real band often breaks up into satellites. Levels that DFT puts deeper than 40 eV only keep DFT's energies, and are marked so. A level's make-up is Löwdin's, in the free atoms' orbitals.", "dipole_and_polarisability": "ωB97M-V without its VV10 term, in PySCF, with all electrons in x2c-TZVPPall and diffuse functions. The polarisability is the electronic part alone, from the dipole in small static fields."}, "checks_against_measurements": ["On 13 measured peak cross sections of main-group molecules (etchants, CO2 and halides of Si, Ga, Ge and Sn), BEB on Hartree–Fock's levels is off by a mean of 1.54 Å² (20.6%), and it misses the limits that were set beforehand (20% in values, 50% in their differences, and 85% of those with the right sign). Its mean signed error is -9.8%, and its largest is 3.71 Å². Its differences between related molecules are 38% off, and 10 of the 11 that are clearly not zero have the right sign. On those 13, BEB on G₀W₀'s levels is off by 22.7%, and misses the limits too. On 7 more (alcohols, oxides of nitrogen and C2H2), which are too few to judge, the two are off by 12.5% and 20.6%, or 16.1% and 19.5% with a rough value for SiMe4.", "The rates, and the cross sections away from the peak, aren't checked.", "On 240 measured photoelectron bands up to 20 eV, of 50 small closed-shell molecules with no metal (matched in order), G₀W₀ is off by a mean of 0.24 eV (1.6%) and at most 1.0 eV, which passes the limit of 3% that was set beforehand. On 58 measured first bands of closed shells, many with heavy atoms, G₀W₀ is off by a mean of 0.15 eV (1.3%) and at most 0.5 eV, which passes the limit of 3% that was set beforehand. Radicals' aren't checked.", "On 16 measured polarisabilities (of hydrides, halides, three metallocenes and OsO4), ωB97M-V is off by a mean of 0.31 Å³ (3.6%), which passes the limit of 6% that was set beforehand, as do its trends. It had no case like this one, so this counts as unchecked."], "vertical_ionisation_energy_eV": {"ωB97M-V": 8.38, "PBE0-D3(BJ)": 8.22, "r²SCAN-D4": 8.14, "B2GP-PLYP-D3(BJ)": 8.42}, "Hartree–Fock_orbitals_[binding_eV,kinetic_eV,electrons]": [[9.8, 42.2, 2, "moved to the ionisation energy"], [11.9, 34.6, 2], [12.2, 24.4, 4], [12.7, 22.4, 2], [12.8, 28.2, 2], [13.1, 26.0, 2], [13.4, 33.6, 2], [13.8, 31.2, 2], [14.2, 29.0, 2], [14.8, 29.6, 4], [15.3, 27.1, 2], [15.7, 29.1, 2], [17.2, 28.5, 2], [17.6, 27.6, 4], [21.7, 37.3, 2], [23.3, 36.2, 2], [26.3, 43.1, 2], [27.7, 59.2, 2], [28.2, 59.3, 2], [28.4, 37.2, 2], [29.3, 118.8, 6], [30.2, 75.8, 4], [32.9, 49.6, 2], [98.7, 89.6, 6], [145.9, 59.7, 2], [306.0, 435.9, 8], [423.3, 601.9, 2]], "BEB_cross_section_Å²": {"10 eV": 0.276, "12 eV": 0.616, "15 eV": 2.6, "20 eV": 7.5, "30 eV": 14.5, "50 eV": 20.6, "70 eV": 22.1, "100 eV": 21.6, "200 eV": 17.3, "500 eV": 10.3, "1000 eV": 6.3}, "its_peak": {"eV": 76, "Å²": 22.1}, "BEB_rate_coefficient_for_Maxwellian_electrons_m³_per_s": {"kT = 2 eV": {"value": 5e-16, "with_the_methods'_highest_and_lowest_ionisation_energies": [4.9e-16, 5.5e-16]}, "kT = 3 eV": {"value": 4e-15, "with_the_methods'_highest_and_lowest_ionisation_energies": [3.9e-15, 4.2e-15]}, "kT = 5 eV": {"value": 2.7e-14, "with_the_methods'_highest_and_lowest_ionisation_energies": [2.7e-14, 2.7e-14]}, "kT = 10 eV": {"value": 1.5e-13, "with_the_methods'_highest_and_lowest_ionisation_energies": [1.4e-13, 1.5e-13]}}, "on_G₀W₀'s_levels": {"G₀W₀_levels_[binding_eV,kinetic_eV,electrons,make-up]": [[8.7, 43.2, 2, "68% N 2p"], [11.2, 34.0, 2, "64% Cl 3p"], [11.4, 25.0, 4, "96% Cl 3p"], [11.9, 22.8, 2, "87% Cl 3p"], [12.2, 28.1, 4, "63% Cl 3p"], [12.6, 33.8, 2, "47% C 2p, 25% H 1s"], [13.0, 32.0, 2, "54% C 2p, 35% H 1s"], [13.4, 29.8, 2, "51% C 2p, 37% H 1s"], [13.9, 31.1, 4, "55% C 2p, 24% H 1s"], [14.6, 28.0, 4, "43% C 2p"], [16.1, 28.8, 4, "55% C 2p, 21% H 1s"], [16.3, 28.4, 2, "56% C 2p, 21% H 1s"], [19.4, 38.3, 2, "28% C 2p, 28% H 1s"], [20.9, 37.5, 2, "37% C 2s, 32% H 1s"], [23.1, 45.6, 2, "39% C 2s, 25% H 1s"], [23.7, 70.1, 2, "45% In 4d, 39% Cl 3s"], [24.3, 77.2, 2, "55% In 4d, 38% Cl 3s"], [24.8, 38.0, 2, "51% C 2s, 22% H 1s"], [25.4, 108.9, 2, "86% In 4d"], [25.5, 120.3, 4, "98% In 4d"], [25.8, 62.0, 2, "48% In 4d, 44% Cl 3s"], [25.9, 58.0, 2, "47% Cl 3s, 44% In 4d"], [28.0, 49.5, 2, "40% N 2s, 27% C 2s"], [86.3, 89.8, 6, "100% In 4p", "DFT's"], [129.4, 60.4, 2, "99% In 4s", "DFT's"], [280.1, 435.5, 8, "99% C 1s", "DFT's"], [392.3, 601.4, 2, "100% N 1s", "DFT's"]], "BEB_cross_section_Å²": {"10 eV": 0.194, "12 eV": 0.727, "15 eV": 3.52, "20 eV": 9.11, "30 eV": 17.0, "50 eV": 23.4, "70 eV": 24.8, "100 eV": 24.1, "200 eV": 19.2, "500 eV": 11.3, "1000 eV": 6.9}, "its_peak": {"eV": 74, "Å²": 24.8}, "BEB_rate_coefficient_for_Maxwellian_electrons_m³_per_s": {"kT = 2 eV": 5.7e-16, "kT = 3 eV": 4.8e-15, "kT = 5 eV": 3.2e-14, "kT = 10 eV": 1.7e-13}, "agreement": "Its first level, at 8.72 eV, is 4% above ωB97M-V's vertical ionisation energy. Its peak is 12% above that on Hartree–Fock's levels, and its rate at kT = 3 eV is 21% above theirs."}, "in_ωB97M-V": {"dipole_moment_D": 3.61, "mean_polarisability_Å³": 18.2}, "atoms_in_ωB97X-D3(BJ)_Å": "In 0.000 0.000 0.000; Cl 0.780 0.551 2.091; Cl -2.310 -0.039 -0.134; C -0.002 0.593 -3.712; C 0.137 -0.682 -2.880; N 0.935 -0.524 -1.668; C 2.374 -0.480 -1.868; C 3.139 -0.328 -0.564; H -0.520 1.375 -3.133; H -0.590 0.403 -4.625; H 0.978 0.988 -4.020; H -0.867 -1.042 -2.602; H 0.593 -1.483 -3.493; H 2.688 -1.416 -2.371; H 2.655 0.346 -2.550; H 2.917 0.634 -0.074; H 4.224 -0.364 -0.741; H 2.887 -1.137 0.142", "run_times": ["ωB97X-D3(BJ) relaxations of a neutral species, with its vibrations, and its single points in four functionals and with spin–orbit coupling, and its ions at that structure, its Hartree–Fock orbitals and its dipole in small fields, in PySCF (18 atoms): 1,113 s on 8 vCPUs (AMD EPYC).", "ωB97X-D3(BJ) single points of a neutral and its cation, with the neutral's Hartree–Fock orbitals and G0W0 levels, in PySCF (18 atoms): 227 s on 8 vCPUs (AMD EPYC)."]}